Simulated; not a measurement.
{"formula": "LiMgRhO4", "space_group": "Imma", "property": "Bader charges", "method": {"name": "r²SCAN, with Bader's analysis of the density", "program": "our DFT code", "known_error": "In our tests on over 100 crystals, our DFT code's and VASP's mean charges of an element differed by 0.01 e in the median, and by about 0.3 e at most, in perchlorates, where our DFT code's match a calculation with all the electrons."}, "notes": ["Sites are numbered by element in the order of the structure's list, and are given only where an element's atoms differ by 0.05 e or more.", "A Bader charge is not an oxidation state: in a salt it's usually smaller, and in an alloy it also counts how the atoms share the space.", "Our own script averages the atoms' charges, and gives any maximum of the density on a bond between two like atoms of a non-metal or metalloid to those atoms.", "The remaining notes are on the crystal's structure and ground state.", "r²SCAN can choose the wrong magnetic order, or give one to a crystal that really has none."], "caution": "The crystal's structure or ground state is in some doubt; see the notes after the results.", "structure": {"cell": {"a": 6.009, "b": 6.039, "c": 8.3}, "sites": [["Li", "4e", 0, 0.25, 0.6361], ["Mg", "4c", 0.25, 0.25, 0.25], ["Rh", "4a", 0, 0, 0], ["O", "8h", 0, 0.0183, 0.2275], ["O", "8i", 0.2195, 0.25, 0.0014]], "relaxed_in": "r²SCAN", "starting_structure": "a calculated one from the Alexandria database"}, "values": {"mean_charges_e": {"Li": 0.91, "Mg": 1.75, "Rh": 1.82, "O": -1.12}, "charges_of_unlike_sites_e": {"O1": -1.16, "O2": -1.07}, "mean_basin_volumes_Å3": {"Li": 3.3, "Mg": 4.5, "Rh": 10.3, "O": 14.3}}, "ground_state": {"method": "r²SCAN", "program": "our DFT code", "energy_above_hull_meV_per_atom": 47, "magnetic_order": "antiferromagnetic"}, "notes_on_the_results": {"notes": ["The remaining notes are on the crystal's structure and ground state.", "Without a U, the gap in r²SCAN of a compound with moments on an open d shell can be several times too narrow.", "The ground state leaves out spin–orbit coupling, which is strong on Rh, and can change or remove the moments, and with them the order and any gap."]}, "run_times": {"this_property": ["Our DFT code, r²SCAN single point with Bader charges (28 atoms, 144 k-points, spin-polarised): 23 s on 16 vCPUs (AMD EPYC)."]}}